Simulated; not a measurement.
{"formula": "CuV4O11", "space_group": "Cm", "property": "surface energy and band edges", "of": {"face": "(2 0 1)", "terminations": ["half a plane of O, with O at 0.84 Å, V at 1.60 Å, half a plane of O at 1.73 Å and O at 2.09 Å beneath it as cut", "half a plane of O, with V at 1.65 Å, half a plane of O at 1.77 Å and O at 2.13 Å beneath it as cut"]}, "method": {"name": "r²SCAN on a slab", "program": "dft"}, "notes": ["Those differ slightly, which adds to the error of any difference between the runs, and can by itself fail a check.", "The cut isn't flat, but goes round some atoms.", "The cut breaks 9.7 Cu–O (2.11 to 2.33 Å) and 2.4 V–O (2.02 Å) bonds per nm², for the two new faces together.", "The slab's two sides differ, so its energy and stress are their means, and any pair of numbers is in the order of the terminations.", "The slab is bare and stoichiometric. A learned potential (PET-OMat) chose its cut.", "The remaining notes are on the crystal's structure and ground state.", "r²SCAN can choose the wrong magnetic order, or give one to a crystal that really has none."], "caution": "Some of these results are doubtful; see the notes after them.", "values": {"mean_surface_energy_J_per_m2": null, "ionisation_energy_eV": null, "electron_affinity_eV": null}, "structure": {"cell": {"a": 15.098, "b": 3.519, "c": 7.192, "beta": 105.97}, "sites": [["Cu", "2a", 0, 0, 0], ["V", "2a", 0.1112, 0, 0.667], ["V", "2a", 0.3372, 0, 0.6906], ["V", "2a", 0.6725, 0, 0.3565], ["V", "2a", 0.8771, 0, 0.3373], ["O", "2a", 0.0049, 0, 0.5219], ["O", "2a", 0.0957, 0, 0.8857], ["O", "2a", 0.1893, 0, 0.4347], ["O", "2a", 0.2622, 0, 0.8146], ["O", "2a", 0.3767, 0, 0.4111], ["O", "2a", 0.4421, 0, 0.8529], ["O", "2a", 0.5734, 0, 0.1948], ["O", "2a", 0.6391, 0, 0.6125], ["O", "2a", 0.7538, 0, 0.2234], ["O", "2a", 0.828, 0, 0.601], ["O", "2a", 0.9155, 0, 0.147]], "relaxed_in": "r²SCAN", "starting_structure": "a calculated one from the Materials Project", "slab": {"atoms": 80, "thickness_A": 22.2, "surface_cell": {"a": 3.52, "b": 11.9, "gamma": 81.5}}}, "ground_state": {"method": "r²SCAN", "program": "dft", "energy_above_hull_meV_per_atom": 35, "magnetic_order": "ferromagnetic", "kind_of_order_is_decided_in_this_method": false}, "notes_on_the_results": {"notes": ["As cut, the slab has an electric field inside, from a polar cut or from charge that passes between its sides, and it wasn't relaxed. Another termination of this face needn't have one. Such a field tilts a slab's levels, and makes its energy depend on its thickness. So its figures are unreliable, and none is given as a value.", "The remaining notes are on the crystal's structure and ground state.", "The magnetic order is undecided, since the lowest states are too close to rank with confidence.", "Without a U, the gap in r²SCAN of a compound with moments on an open d shell can be several times too narrow."], "on_the_method": {"known_error": "None applies, since it gives no value."}}, "run_times": {"this_property": ["The learned potential PET-OMat, first guess at the structure, which DFT may not use (16 atoms): 17 s on 4 vCPUs (Intel Xeon).", "The learned potential PET-OMat, screening and relaxations of candidate slabs, 5 runs: from 2.1 min (at most 96 atoms, 1 face) to 10 min (at most 96 atoms, 13 faces) on 16 vCPUs, summing to 24 min.", "r²SCAN single point, 17 runs (spin-polarised): from 22 s (16 atoms, 160 k-points) to 14 min (96 atoms, 49 k-points, cell with vacuum) on 16 vCPUs (AMD EPYC), summing to 58 min.", "r²SCAN single point, 3 runs (16 atoms, spin-polarised): from 34 s (72 k-points) to 46 s (81 k-points) on 4 vCPUs (AMD EPYC), summing to 2.0 min.", "r²SCAN single point, 3 runs (96 atoms, 49 k-points, spin-polarised, cell with vacuum): 8.4 to 10 min each on 32 vCPUs (AMD EPYC), summing to 28 min.", "r²SCAN relaxation in a fixed cell, 8 runs (spin-polarised, cell with vacuum): from 2.0 min (64 atoms, 6 k-points, 10 steps) to 25 min (96 atoms, 25 k-points, 12 steps) on 16 vCPUs (AMD EPYC), summing to 83 min.", "r²SCAN single point with band energies, 2 runs (spin-polarised, cell with vacuum): 10 min (144 atoms, 8 k-points, bands at 17 k-points) and 16 min (96 atoms, 49 k-points, bands at 20 k-points) on 16 vCPUs (AMD EPYC).", "r²SCAN single point with band energies (16 atoms, 36 k-points, bands at 1 k-point, spin-polarised): 19 s on 4 vCPUs (AMD EPYC).", "HSE06 single point with band energies (16 atoms, 36 k-points, bands at 2 k-points, spin-polarised): 66 s on 16 vCPUs (AMD EPYC).", "HSE06 single point, unfinished, 2 runs (64 atoms, 9 k-points, spin-polarised, cell with vacuum): 6.2 h each on 16 vCPUs (AMD EPYC).", "HSE06 single point, unfinished (96 atoms, 6 k-points, spin-polarised, cell with vacuum): 5.0 h on 32 vCPUs (AMD EPYC).", "r²SCAN single point (80 atoms, 12 k-points, spin-polarised, cell with vacuum): 18 min on 16 vCPUs (AMD EPYC).", "r²SCAN single point (80 atoms, 80 k-points, spin-polarised, cell with vacuum): 50 min on 32 vCPUs (AMD EPYC).", "Together these used 457 vCPU-hours.", "These runs were for 5 cuts of its faces together."]}}